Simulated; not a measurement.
{"formula": "Bi7Sb", "space_group": "Cm", "property": "Bader charges", "method": {"name": "r²SCAN+rVV10, with Bader's analysis of the density", "program": "our DFT code", "known_error": "In our tests on over 100 crystals, our DFT code's and VASP's mean charges of an element differed by 0.01 e in the median, and by about 0.3 e at most, in perchlorates, where our DFT code's match a calculation with all the electrons."}, "notes": ["Sites are numbered by element in the order of the structure's list, and are given only where an element's atoms differ by 0.05 e or more.", "A Bader charge is not an oxidation state: in a salt it's usually smaller, and in an alloy it also counts how the atoms share the space.", "Our own script averages the atoms' charges, and gives any maximum of the density on a bond between two like atoms of a non-metal or metalloid to those atoms.", "Electrons between the atoms, as in an electride, count as an atom's unless the density has a maximum there.", "The values leave out spin–orbit coupling."], "structure": {"cell": {"a": 9.533, "b": 9, "c": 7.78, "beta": 122.85}, "sites": [["Bi", "2a", 0, 0, 0], ["Bi", "2a", 0.203, 0, 0.4687], ["Bi", "2a", 0.5054, 0, 0.0147], ["Bi", "4b", 0.0038, 0.2536, 0.5036], ["Bi", "4b", 0.2041, 0.2507, 0.9723], ["Sb", "2a", 0.6994, 0, 0.4712]], "relaxed_in": "r²SCAN+rVV10", "starting_structure": "a calculated one from the Open Quantum Materials Database"}, "values": {"mean_charges_e": {"Bi": 0.03, "Sb": -0.2}, "charges_of_unlike_sites_e": {"Bi1": 0.04, "Bi2": -0.03, "Bi3": 0.05, "Bi4": 0.08, "Bi5": -0.01}, "mean_basin_volumes_Å3": {"Bi": 35.0, "Sb": 35.1}}, "ground_state": {"method": "r²SCAN+rVV10", "program": "our DFT code", "energy_above_hull_meV_per_atom": 5, "magnetic_order": "none"}, "notes_on_the_results": {"notes": ["The remaining notes are on the crystal's structure and ground state.", "Spin–orbit coupling takes the ground state's density of states at the Fermi level from 0.07 to 0.03 per eV per atom."]}, "run_times": {"this_property": ["Our DFT code, r²SCAN+rVV10 single point with Bader charges (8 atoms, 320 k-points): 23 s on 16 vCPUs (AMD EPYC)."]}}